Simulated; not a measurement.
{"series": "Ions by the loss of Cl from MCl2(NSi2H6), in the gas", "what_changes": "the central atom, M", "about": "These values are gathered from the members' own records, and the series may have further members that aren't given here. A pair of members is compared in the methods that have both. The methods disagree on it if two put it in opposite orders, each by more than any stated margin, and it's otherwise too close to tell if one is within that margin. Signs are counted likewise. A percentage is null where the mean size is within the margin. Agreement between methods doesn't show that they're right.", "quantities": [{"quantity": "the threshold at 0 K of dissociative attachment, with the electron on what is lost, in eV", "methods_and_checks": ["A threshold is the least energy that an electron has to bring for the parts at rest, with no barrier or resonance calculated, and a negative one means that the step gives out energy. Single points in PySCF, in a triple-zeta basis with diffuse functions (quadruple zeta for CCSD(T)), on ωB97X-D3(BJ) structures, with a shared spin–orbit shift and, unless the value is vertical, zero-point energy. A member may never have been made. Each ion has the lowest form that any start reached. Other isomers weren't searched for, and may lie lower. Thresholds of attachment aren't checked against measurements."], "members": [{"member": "e⁻ + BCl2(NSi2H6) → BCl(NSi2H6) + Cl⁻", "ωB97M-V": 1.64, "PBE0-D3(BJ)": 1.53, "r²SCAN-D4": 1.4, "B2GP-PLYP-D3(BJ)": 1.55, "CCSD(T)": 1.58}, {"member": "e⁻ + AlCl2(NSi2H6) → AlCl(NSi2H6) + Cl⁻", "ωB97M-V": 1.54, "PBE0-D3(BJ)": 1.39, "r²SCAN-D4": 1.37, "B2GP-PLYP-D3(BJ)": 1.48, "CCSD(T)": 1.52}, {"member": "e⁻ + GaCl2(NSi2H6) → GaCl(NSi2H6) + Cl⁻", "ωB97M-V": 0.68, "PBE0-D3(BJ)": 0.69, "r²SCAN-D4": 0.64, "B2GP-PLYP-D3(BJ)": 0.74, "CCSD(T)": 0.78}, {"member": "e⁻ + InCl2(NSi2H6) → InCl(NSi2H6) + Cl⁻", "ωB97M-V": 0.24, "PBE0-D3(BJ)": 0.21, "r²SCAN-D4": 0.14, "B2GP-PLYP-D3(BJ)": 0.23, "CCSD(T)": 0.27}], "agreement": {"margin": 0.05, "all methods": {"on_each_member's_sign": {"agree": 4, "disagree": 0}, "on_each_pair's_order": {"agree": 5, "disagree": 0, "too_close_to_tell": 1}}, "PBE0-D3(BJ) against ωB97M-V": {"on_each_member's_sign": {"agree": 4, "disagree": 0}, "on_each_pair's_order": {"agree": 6, "disagree": 0}, "mean_difference": -0.07, "mean_absolute_difference_as_percent_of_the_mean_size": 7.3, "mean_absolute_difference_in_changes_between_members_as_percent_of_their_mean_size": 11.1}, "r²SCAN-D4 against ωB97M-V": {"on_each_member's_sign": {"agree": 4, "disagree": 0}, "on_each_pair's_order": {"agree": 5, "disagree": 0, "too_close_to_tell": 1}, "mean_difference": -0.137, "mean_absolute_difference_as_percent_of_the_mean_size": 13.4, "mean_absolute_difference_in_changes_between_members_as_percent_of_their_mean_size": 13.2}, "B2GP-PLYP-D3(BJ) against ωB97M-V": {"on_each_member's_sign": {"agree": 4, "disagree": 0}, "on_each_pair's_order": {"agree": 6, "disagree": 0}, "mean_difference": -0.025, "mean_absolute_difference_as_percent_of_the_mean_size": 5.4, "mean_absolute_difference_in_changes_between_members_as_percent_of_their_mean_size": 9.9}, "CCSD(T) against ωB97M-V": {"on_each_member's_sign": {"agree": 4, "disagree": 0}, "on_each_pair's_order": {"agree": 6, "disagree": 0}, "mean_difference": 0.0125, "mean_absolute_difference_as_percent_of_the_mean_size": 5.1, "mean_absolute_difference_in_changes_between_members_as_percent_of_their_mean_size": 10.5}}}, {"quantity": "the threshold at 0 K of dissociative ionisation, in eV", "methods_and_checks": ["A threshold is the least energy that an electron has to bring for the parts at rest, with no barrier or resonance calculated, and a negative one means that the step gives out energy. Single points in PySCF, in a triple-zeta basis with diffuse functions (quadruple zeta for CCSD(T)), on ωB97X-D3(BJ) structures, with a shared spin–orbit shift and, unless the value is vertical, zero-point energy. A member may never have been made. Each ion has the lowest form that any start reached. Other isomers weren't searched for, and may lie lower. The check that follows covers only the members that are marked as within it. On 16 measured thresholds of dissociative ionisation (of halomethanes, three hydrides and three carbonyls), ωB97M-V is off by a mean of 0.25 eV (2.1%), which passes the limit of 3% that was set beforehand, as do its trends."], "members": [{"member": "e⁻ + BCl2(NSi2H6) → BCl(NSi2H6)⁺ + Cl + 2 e⁻", "ωB97M-V": 11.29, "PBE0-D3(BJ)": 11.33, "r²SCAN-D4": 11.33, "B2GP-PLYP-D3(BJ)": 11.18, "CCSD(T)": 11.31}, {"member": "e⁻ + AlCl2(NSi2H6) → AlCl(NSi2H6)⁺ (rearranged) + Cl + 2 e⁻", "note": "AlCl(NSi2H6)⁺ has 1 new Al–Si contact at a bonding distance (2.48 Å). So this value isn't comparable with an intact ion's.", "ωB97M-V": 11.86, "PBE0-D3(BJ)": 11.79, "r²SCAN-D4": 11.88, "B2GP-PLYP-D3(BJ)": 11.81, "CCSD(T)": 11.88}, {"member": "e⁻ + GaCl2(NSi2H6) → GaCl(NSi2H6)⁺ + Cl + 2 e⁻", "ωB97M-V": 11.57, "PBE0-D3(BJ)": 11.53, "r²SCAN-D4": 11.63, "B2GP-PLYP-D3(BJ)": 11.5, "CCSD(T)": 11.59}, {"member": "e⁻ + InCl2(NSi2H6) → InCl(NSi2H6)⁺ + Cl + 2 e⁻", "ωB97M-V": 11.2, "PBE0-D3(BJ)": 11.12, "r²SCAN-D4": 11.21, "B2GP-PLYP-D3(BJ)": 11.11, "CCSD(T)": 11.19}], "agreement": {"margin": 0.05, "all methods": {"on_each_member's_sign": {"agree": 4, "disagree": 0}, "on_each_pair's_order": {"agree": 6, "disagree": 0}}, "PBE0-D3(BJ) against ωB97M-V": {"on_each_member's_sign": {"agree": 4, "disagree": 0}, "on_each_pair's_order": {"agree": 6, "disagree": 0}, "mean_difference": -0.0375, "mean_absolute_difference_as_percent_of_the_mean_size": 0.5, "mean_absolute_difference_in_changes_between_members_as_percent_of_their_mean_size": 17.3}, "r²SCAN-D4 against ωB97M-V": {"on_each_member's_sign": {"agree": 4, "disagree": 0}, "on_each_pair's_order": {"agree": 6, "disagree": 0}, "mean_difference": 0.0325, "mean_absolute_difference_as_percent_of_the_mean_size": 0.3, "mean_absolute_difference_in_changes_between_members_as_percent_of_their_mean_size": 7.5}, "B2GP-PLYP-D3(BJ) against ωB97M-V": {"on_each_member's_sign": {"agree": 4, "disagree": 0}, "on_each_pair's_order": {"agree": 6, "disagree": 0}, "mean_difference": -0.08, "mean_absolute_difference_as_percent_of_the_mean_size": 0.7, "mean_absolute_difference_in_changes_between_members_as_percent_of_their_mean_size": 8.8}, "CCSD(T) against ωB97M-V": {"on_each_member's_sign": {"agree": 4, "disagree": 0}, "on_each_pair's_order": {"agree": 6, "disagree": 0}, "mean_difference": 0.0125, "mean_absolute_difference_as_percent_of_the_mean_size": 0.2, "mean_absolute_difference_in_changes_between_members_as_percent_of_their_mean_size": 4.0}}}, {"quantity": "the threshold at 0 K of dissociative attachment, with the electron on what remains, in eV", "methods_and_checks": ["A threshold is the least energy that an electron has to bring for the parts at rest, with no barrier or resonance calculated, and a negative one means that the step gives out energy. Single points in PySCF, in a triple-zeta basis with diffuse functions (quadruple zeta for CCSD(T)), on ωB97X-D3(BJ) structures, with a shared spin–orbit shift and, unless the value is vertical, zero-point energy. A member may never have been made. Each ion has the lowest form that any start reached. Other isomers weren't searched for, and may lie lower. Thresholds of attachment aren't checked against measurements."], "members": [{"member": "e⁻ + BCl2(NSi2H6) → BCl(NSi2H6)⁻ (rearranged) + Cl", "note": "BCl(NSi2H6)⁻ has 1 stretched or broken Si–N bond (3.02 Å) and 1 new B–Si contact at a bonding distance (2.02 Å). So this value isn't comparable with an intact ion's.", "ωB97M-V": 2.54, "PBE0-D3(BJ)": 2.46, "r²SCAN-D4": 2.4, "B2GP-PLYP-D3(BJ)": 2.52, "CCSD(T)": 2.45}, {"member": "e⁻ + AlCl2(NSi2H6) → AlCl(NSi2H6)⁻ + Cl", "ωB97M-V": 2.81, "PBE0-D3(BJ)": 2.8, "r²SCAN-D4": 2.93, "B2GP-PLYP-D3(BJ)": 2.89, "CCSD(T)": 2.8}, {"member": "e⁻ + GaCl2(NSi2H6) → GaCl(NSi2H6)⁻ + Cl", "ωB97M-V": 1.29, "PBE0-D3(BJ)": 1.37, "r²SCAN-D4": 1.38, "B2GP-PLYP-D3(BJ)": 1.41, "CCSD(T)": 1.36}, {"member": "e⁻ + InCl2(NSi2H6) → InCl(NSi2H6)⁻ + Cl", "ωB97M-V": 0.55, "PBE0-D3(BJ)": 0.56, "r²SCAN-D4": 0.53, "B2GP-PLYP-D3(BJ)": 0.49, "CCSD(T)": 0.49}], "agreement": {"margin": 0.05, "all methods": {"on_each_member's_sign": {"agree": 4, "disagree": 0}, "on_each_pair's_order": {"agree": 6, "disagree": 0}}, "PBE0-D3(BJ) against ωB97M-V": {"on_each_member's_sign": {"agree": 4, "disagree": 0}, "on_each_pair's_order": {"agree": 6, "disagree": 0}, "mean_difference": 0.0, "mean_absolute_difference_as_percent_of_the_mean_size": 2.5, "mean_absolute_difference_in_changes_between_members_as_percent_of_their_mean_size": 6.2}, "r²SCAN-D4 against ωB97M-V": {"on_each_member's_sign": {"agree": 4, "disagree": 0}, "on_each_pair's_order": {"agree": 6, "disagree": 0}, "mean_difference": 0.0125, "mean_absolute_difference_as_percent_of_the_mean_size": 5.1, "mean_absolute_difference_in_changes_between_members_as_percent_of_their_mean_size": 11.1}, "B2GP-PLYP-D3(BJ) against ωB97M-V": {"on_each_member's_sign": {"agree": 4, "disagree": 0}, "on_each_pair's_order": {"agree": 6, "disagree": 0}, "mean_difference": 0.03, "mean_absolute_difference_as_percent_of_the_mean_size": 3.9, "mean_absolute_difference_in_changes_between_members_as_percent_of_their_mean_size": 8.0}, "CCSD(T) against ωB97M-V": {"on_each_member's_sign": {"agree": 4, "disagree": 0}, "on_each_pair's_order": {"agree": 6, "disagree": 0}, "mean_difference": -0.0225, "mean_absolute_difference_as_percent_of_the_mean_size": 3.2, "mean_absolute_difference_in_changes_between_members_as_percent_of_their_mean_size": 6.6}}}]}